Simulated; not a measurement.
{"formula": "Mg2Mo3O8", "space_group": "P6_3mc", "property": "Pockels effect", "method": {"name": "r²SCAN perturbation theory for χ⁽²⁾ and the Raman tensors, and r²SCAN+U (U = 2.7 eV on Mo) for the Born charges and the vibrations at Γ, in a clamped cell at 0 K and at low optical frequency", "program": "The DFT code, with our own scripts for combining those by Veithen, Gonze and Ghosez's formula", "known_error": "In our tests on three crystals whose gaps in r²SCAN are under 1.5 eV, CdSe's r was 0.9 times the measured one, GaAs's 1.4 times, and CuCl's had the wrong sign."}, "notes": ["r is in Voigt's notation, with x along a and z along c. Symmetry gives the entries that aren't listed, and all change sign in the inverted crystal.", "Each largest value is over all polarisations of the light and directions of the field. The field's sense, which isn't given, is the one that makes r positive, and its parts' signs follow that.", "A field E changes the refractive index n by −n³rE/2.", "The remaining notes are on the crystal's structure and ground state.", "A real form can lie above another if it is made at high pressure or temperature. DFT can also misrank two forms, as r²SCAN puts rutile above anatase, and hcp Co above bcc.", "A U works against bonds between atoms of Mo or W, and favours moments in their place. There are such bonds in this crystal, whose energy above the hull may therefore be much too high, unless the competing phases have them too.", "In our tests on oxides, the gap in r²SCAN with a U missed measured ones by 0.5 eV on average, and was about as often too wide as too narrow."], "caution": "The crystal's structure or ground state is in some doubt; see the notes after the results.", "values": {"largest_r_pm_per_V": 9.92, "largest_n3r_pm_per_V": 72.8, "largest_n3r_over_the_permittivity_along_the_field_pm_per_V": 10.1, "of_the_largest_r": {"light_polarised": "along c", "field": "along c", "electrons_part_pm_per_V": 8.88, "ions_part_pm_per_V": 1.04, "clamped_permittivity_along_the_field": 7.23, "vibrations_that_give_most": [{"frequency_cm-1": 308, "part_pm_per_V": 1.09, "kinetic_energy": "74% on Mg and 23% on O"}, {"frequency_cm-1": 291, "part_pm_per_V": 0.39, "kinetic_energy": "56% on Mg and 38% on O"}, {"frequency_cm-1": 768, "part_pm_per_V": -0.34, "kinetic_energy": "89% on O"}]}, "of_the_largest_n3r": {"light_polarised": "at θ = 90° from z, at any φ", "field": "along c", "refractive_index": 2.986, "r_pm_per_V": 2.74, "electrons_part_pm_per_V": 0.6, "ions_part_pm_per_V": 2.14, "vibrations_that_give_most": [{"frequency_cm-1": 308, "part_pm_per_V": 1.29, "kinetic_energy": "74% on Mg and 23% on O"}, {"frequency_cm-1": 768, "part_pm_per_V": 0.35, "kinetic_energy": "89% on O"}]}, "r_pm_per_V": {"r33": 9.92, "r51": -3.03, "r13": -2.74}, "electrons_parts_pm_per_V": {"r33": 8.88, "r51": -1.5, "r13": -0.6}, "ions_parts_pm_per_V": {"r33": 1.04, "r51": -1.54, "r13": -2.14}, "refractive_indices_for_light_polarised": {"across c": 2.986, "along c": 1.885}}, "structure": {"cell": {"a": 5.762, "c": 10.334}, "sites": [["Mg", "2b", "1/3", "2/3", 0], ["Mg", "2b", "1/3", "2/3", 0.393], ["Mo", "6c", 0.1824, 0.8176, 0.6791], ["O", "2a", 0, 0, 0.0829], ["O", "2b", "1/3", "2/3", 0.8172], ["O", "6c", 0.1691, 0.8309, 0.2714], ["O", "6c", 0.4833, 0.5167, 0.5482]], "relaxed_in": "r²SCAN+U (U = 2.7 eV on Mo)", "starting_structure": "a calculated one from the Materials Project"}, "ground_state": {"method": "r²SCAN+U", "program": "dft", "energy_above_hull_meV_per_atom": 126, "magnetic_order": "none"}, "notes_on_the_results": {"notes": ["The electrons' response keeps r²SCAN's own gap, which is about 1.0 eV on its k-mesh, though a mesh can miss the band edges. The cell is clamped, as above its acoustic resonances, so the part that a piezoelectric strain adds is left out.", "The ratio of n³r to the clamped permittivity along the field is largest for about the same light and field as n³r. That permittivity is 7.23.", "The third order and the refractive indices are calculated without the U, so their gap is usually narrower than the ground state's, and the electrons' response may be too large. With the U the electrons' mean linear susceptibility is 5.70, against 6.13 without it, which by Miller's rule would multiply χ⁽²⁾ by about 0.81. The clamped permittivity has the U, and so can be under n². Only with the U was the least direct gap checked to be wide enough for us to rely on the third order. The tests that give the known error had no crystal that needs a U.", "The remaining notes are on the crystal's structure and ground state.", "Another structure of this formula, one from our own calculations in space group P6_3mc too but with its atoms arranged differently, lies 58 meV per atom below the crystal."]}, "run_times": {"this_property": ["r²SCAN DFPT Raman tensors and χ⁽²⁾ with their ground state (26 atoms, 48 k-points, 144-point k-mesh for the density and further k-points of its own for the field's response): 3.0 min on 16 vCPUs (AMD EPYC).", "r²SCAN+U DFPT Γ-point phonons, permittivity and Born charges with their ground state (26 atoms, 75 k-points, further k-points of its own for the field's response): 2.2 min on 16 vCPUs (Intel Xeon).", "Together these used 82 vCPU-minutes."]}}